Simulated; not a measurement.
{"formula": "SrCaIrZn", "space_group": "R3m", "property": "orbital make-up of the electronic states", "method": {"name": "r²SCAN+rVV10, with Löwdin's projections of the states", "program": "our DFT code", "known_error": "In our tests on 61 crystals, our DFT code and VASP agreed within 0.05 eV on a centre and 1 point on a share nine times in ten, but another choice of orbitals often changes a share by 10 to 60% of itself, and typically moves a centre by 0.1 eV, or by 0.3 for an early metal's d and 0.7 for a metal's p."}, "notes": ["Our DFT code projects the states on free atoms' orbitals, made orthogonal by Löwdin's method, and our own script averages over energy, so counts and shares are approximate.", "A shell's centre is the mean energy of the middle 80% of its filled states, over all its element's atoms, and its marks are the means around their 10% and 90% points. Its count includes its share of the bonds, so a formally empty shell has one too.", "In our tests against measurement (in arXiv:1505.05245 and arXiv:2007.11150), r²SCAN put the d states of Zn and Cd 1.6 to 3.2 eV too high.", "Energies are from the Fermi level, and states are counted down to −12 eV, or −17 for Zn 3d. A shell may have gaps between its marks, so its centre is a mean and needn't be a level. Weight in a distant band can pull a mark far out, and the centre too.", "Densities of states are of both spins, and are converged to about 5%, except beside narrow peaks and in dips. Those at the Fermi level are averaged over about 0.1 eV, so beside a steep edge they take in its tail.", "The empty d shells of Sr and Ca are projected on for the shares, and not for the counts.", "The d shells of Sr and Ca are wide enough to take in part of the neighbours' states, so their weight at the Fermi level can be too high.", "These states are calculated without spin–orbit coupling, which would split Ir 5d."], "caution": "Some of these results are doubtful; see the notes after them.", "values": {"filled_shells": {"Ir 5d": {"electrons_per_atom": 8.8, "centre_eV": -2.08, "lower_mark_eV": -3.5, "upper_mark_eV": -1.3}, "Zn 3d": {"electrons_per_atom": 10.0, "centre_eV": -7.26, "lower_mark_eV": -7.4, "upper_mark_eV": -7.1}}, "states_at_the_fermi_level_per_eV_per_atom": 0.77, "mean_states_per_eV_per_atom_in_ranges_from_the_fermi_level": {"−1.5 to 0 eV": 0.53, "−0.3 to 0 eV": 0.58, "0 to 0.3 eV": 0.61, "0 to 1.5 eV": 0.75}, "shares_at_the_fermi_level_percent": {"Sr 4d": 23, "Ir 5d": 21, "Ca 3d": 15, "Zn 3d": 1, "the rest": 40}, "states_at_the_fermi_level_per_eV_per_atom_of_its_element": {"Sr 4d": 0.7, "Ca 3d": 0.48, "Ir 5d": 0.64, "Zn 3d": 0.025}}, "structure": {"cell": {"a": 4.29, "c": 22.424}, "sites": [["Sr", "3a", 0, 0, 0], ["Ca", "3a", 0, 0, 0.1683], ["Ir", "3a", 0, 0, 0.7564], ["Zn", "3a", 0, 0, 0.4236]], "relaxed_in": "r²SCAN+rVV10", "starting_structure": "a calculated one from the Alexandria database"}, "ground_state": {"method": "r²SCAN+rVV10", "program": "our DFT code", "energy_above_hull_meV_per_atom": 56, "magnetic_order": "none"}, "notes_on_the_results": {"notes": ["Within 1.5 eV of the Fermi level the density of states, per eV and atom and averaged over about 0.1 eV, is highest (1.12) at +1.05 eV. Within 1.5 eV of the Fermi level it is lowest (0.13) at −0.60 eV.", "The rest of the states lies in shells that aren't named, such as most elements' outer s, or in no orbital, as between the atoms. At the Fermi level it is so large that the named shells are a poor description. Most metals' empty p shells aren't projected on, so their neighbours' counts and shares take in part of that weight."]}, "run_times": {"this_property": ["Our DFT code, r²SCAN+rVV10 single point with density of states, 2 runs (4 atoms, 10×10×10 k-mesh, 18×18×18 k-mesh for the density of states): 31 to 33 s each on 16 vCPUs (AMD EPYC).", "Of these, the runs added for the analysis of the shells (methods run: r²SCAN+rVV10) used 8.8 vCPU-minutes.", "Of these, the runs added for the analysis of the Fermi level (methods run: r²SCAN+rVV10) used 8.3 vCPU-minutes.", "A calculation may also rest on runs that weren't added for it."]}}